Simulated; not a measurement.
{"material": "amorphous Al₇₉Zr₂₁ oxide", "nominal_atomic_percent": {"Al": 30.33, "O": 61.61, "Zr": 8.06}, "how_its_cells_were_made": "The learned potential PET-MAD-S 1.6 cooled 6 melts of about 99 atoms (starting temperature 3500 to 4100 K) at 76 to 90 K/ps, with its pressure corrected to DFT's, to 45% of their starting temperature, and then to 300 K in a few ps. VASP, in r²SCAN+rVV10 without spin, then relaxed each glass's atoms and volume at 0 K. Springs kept the hot anions from pairing. So fast a quench leaves more disorder than a real glass has, and the composition may really crystallise or unmix.", "cells": 6, "density": {"method": "The volume that VASP's r²SCAN+rVV10 gave after the learned potential's quench.", "known_error": "It was 4% from the measured density (root mean square) in 45 oxide glasses and dense films.", "g_per_cm3": 3.81}, "thermal_conductivity": {"method": "Calculated by the harmonic theory of Allen and Feldman, in r²SCAN+rVV10 without spin, by our plane-wave PAW DFT code. That relaxed each cell's atoms again at its volume, to 0.003 eV/Å, and found its force constants by perturbation theory, at 500 eV and Γ. They were interpolated to 4×4×4 wavevectors, with the long-ranged forces of the Born charges. A mode's diffusivity sums its couplings to the others by the heat flux, and we gave that sum's delta function a Gaussian's standard deviation of 1.4 to 1.5 meV, which is four spacings of the lower half of the modes. The modes have Bose–Einstein statistics, and the structure is frozen at every temperature. Anharmonicity, the long free paths of sound waves, any electrons' heat and a film's interfaces are left out.", "known_error": "It usually reads low, and it failed its check on films. For about 55 bulk oxide glasses at room temperature, it gave a median 0.8 of the measured value, and 0.65 to 1.1 for eight in ten. About a quarter of those were measured as diffusivities, which we multiplied by our own heat capacities. For 19 oxide and nitride films the median was 0.8 too, but that range was 0.5 to 1.6, and it predicted the changes between one laboratory's films no better than assuming none. In–Zn and In–Ga–Zn oxides read 0.45 to 0.75, and no oxide of Hf or Zr could be checked. Other temperatures are nearly unchecked, and the cold values can be much lower still, as Si₃N₄'s was at 100 K.", "numerical_tests": "In tests on three to fourteen oxide cells each, other k-points, a higher cutoff or HSE06 moved the value at 300 K by under 2%. Twice the atoms moved Al₂O₃'s by 2%, and SiO₂'s by −1 ± 8%. VASP's force constants, with our own sum, agreed within 3% in two cells.", "cautions": ["Some of these results are doubtful; see the notes after them."], "at_300_k_w_per_m_k": 1.32, "its_standard_error_over_the_cells": 0.02, "by_cell_at_300_k_w_per_m_k": {"1": 1.24, "2": 1.3, "3": 1.38, "4": 1.34, "5": 1.3, "6": 1.32}, "thermal_diffusivity_at_300_k_mm2_per_s": 0.525, "by_temperature_w_per_m_k": {"100 K": 0.512, "150 K": 0.801, "200 K": 1.03, "250 K": 1.19, "300 K": 1.32, "400 K": 1.47, "500 K": 1.56, "600 K": 1.62}, "notes_on_the_results": {"cautions": ["In cell 3, halving or doubling the Gaussian changes the value at 100 K by 10%."]}}, "minimum_thermal_conductivity": {"method": "Cahill and Pohl's formula, for comparison, with the speeds of sound from Voigt's averages of VASP's r²SCAN+rVV10 elastic constants. For those a learned potential proposed how the ions follow a strain.", "known_error": "For about 75 oxides and nitrides, the value at 300 K was a median 1.0 times the measured one, and 0.7 to 1.6 for eight in ten. Such cells' Young's moduli average about a fifth under the measured ones, so the speeds are probably a tenth low.", "longitudinal_and_transverse_speeds_km_per_s": [6.95, 3.8], "at_300_k_w_per_m_k": 1.3, "at_high_temperature_w_per_m_k": 1.6}, "thermodynamics": {"method": "Our harmonic sums over the same r²SCAN+rVV10 modes of our DFT code, at constant volume.", "known_error": "They weren't checked against measurements. They leave out anharmonicity, expansion, the glass transition and the configurational entropy.", "heat_capacity_j_per_g_k": {"100 K": 0.2, "150 K": 0.346, "200 K": 0.474, "250 K": 0.577, "300 K": 0.657, "400 K": 0.766, "500 K": 0.831, "600 K": 0.872}, "vibrational_entropy_at_300_k_j_per_k_and_mole_of_atoms": 14.4, "zero_point_energy_mev_per_atom": 85.6}, "vibrations": {"method": "Our sums over the same harmonic r²SCAN+rVV10 modes and Allen–Feldman diffusivities of our DFT code, with the cells pooled. A participation ratio is 1 where all atoms share a mode's energy equally.", "known_error": "They weren't checked against measurements. In four cells of various glasses, VASP's wavenumbers agreed within about 5 cm⁻¹ (root mean square). So small a cell describes the lowest band poorly, and overstates a localised mode's participation ratio.", "columns": ["per cent of the modes", "their mean diffusivity in mm²/s", "per cent of the conductivity at 300 K", "their mean participation ratio at Γ", "per cent of the infrared intensity at Γ, by the Born charges of every cell"], "by_wavenumber_per_cm": {"0 to 100": [3.3, 1.066, 9.8, 0.23, 0.7], "100 to 200": [11.8, 0.656, 20.9, 0.37, 3.3], "200 to 300": [14.8, 0.585, 21.9, 0.47, 7.4], "300 to 400": [14.9, 0.528, 17.8, 0.49, 12.0], "400 to 500": [13.4, 0.476, 12.5, 0.45, 15.4], "500 to 600": [12.4, 0.389, 8.0, 0.43, 20.3], "600 to 700": [10.5, 0.311, 4.4, 0.36, 16.9], "700 to 800": [9.1, 0.284, 2.8, 0.28, 13.7], "800 to 900": [7.0, 0.264, 1.6, 0.2, 7.2], "900 to 1000": [2.6, 0.218, 0.4, 0.1, 2.6], "1000 to 1100": [0.2, 0.041, 0.0, 0.02, 0.3], "1100 to 1200": [0.1, 0.042, 0.0, 0.02, 0.1]}}, "dielectric_response": {"method": "Perturbation theory in r²SCAN+rVV10 by our DFT code, on a shifted 2×2×2 mesh, with the ions' part from the harmonic modes at Γ. One soft mode can dominate that part in a cell, so these are medians over every cell.", "known_error": "These weren't themselves checked against measurements. In 356 oxide cells both constants were a median 2% above those of a method in VASP, whose static constant erred by about 25% against measured oxides. That one was 1.6 to 1.8 times too high for five of nine films with much La or Zr, and only 0.4 to 0.6 of the four highest measured constants, those of Nb₂O₅, SrTa₂O₆, LaLuO₃ and a bismuth borate.", "electronic_dielectric_constant": 3.29, "static_dielectric_constant": 12.9, "mean_born_charges_e": {"Al": 2.87, "O": -2.02, "Zr": 4.6}}, "run_times": ["r²SCAN+rVV10 relaxation, perturbation theory with a field and Allen–Feldman sums in our DFT code, 6 runs (99 atoms): 345 to 384 s each on 16 vCPUs (AMD EPYC)."]}